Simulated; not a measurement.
{"formula": "Rb3AuTe", "space_group": "P2_1/m", "property": "Mössbauer parameters", "of": {"nucleus": "197Au"}, "method": {"name": "r²SCAN+rVV10", "program": "dft", "known_error": "Those of linear gold(I) were 11 to 38% too small, and those of square-planar gold(III) up to 1.9 mm/s off, most of all where the measured one is near zero."}, "notes": ["Spin–orbit coupling is left out, which can move the gradients at and beside Au and Te. In our tests it moved some heavy elements' by next to nothing, and Bi's in Bi₂Se₃ by over half.", "Where the asymmetry is near 1, the signs and Vzz's axis say little.", "The line was fitted to shifts from −1.47 to +2.45 mm/s, so one outside that range may be further off.", "The remaining notes are on the crystal's structure and ground state.", "Without spin–orbit coupling, a narrow gap in r²SCAN+rVV10 of a compound of Sb, Te, Hg or Tl can be too wide as well as too narrow."], "structure": {"cell": {"a": 8.997, "b": 5.231, "c": 9.494, "beta": 113.98}, "sites": [["Rb", "2e", 0.0582, 0.25, 0.2127], ["Rb", "2e", 0.3207, 0.25, 0.9223], ["Rb", "2e", 0.6395, 0.25, 0.4166], ["Au", "2e", 0.0492, 0.25, 0.5594], ["Te", "2e", 0.6718, 0.25, 0.8195]], "relaxed_in": "r²SCAN+rVV10", "starting_structure": "a calculated one from the Alexandria database"}, "values": {"sites": {"Au": {"isomer_shift_mm_per_s": null, "quadrupole_splitting_mm_per_s": -2.85, "Vzz_1e21_V_per_m2": -24.3, "asymmetry": 0.83, "Vzz_axis": "along b"}}}, "ground_state": {"method": "r²SCAN+rVV10", "program": "dft", "energy_above_hull_meV_per_atom": 17, "magnetic_order": "none"}, "notes_on_the_results": {"notes": ["The parameters are for atoms at rest. Velocities are for the γ ray of 77.3 keV. The splitting has the sign of eQVzz, for the ground level's tabulated quadrupole moment Q of +547 mb (Stone, IAEA, INDC(NDS)-0833, 2021).", "At Au the isomer shift comes out as +6.60 mm/s.", "By Löwdin's projections in the DFT code, Au's d orbitals hold 9.91 electrons, and dxy + dx²−y² − (dxz + dyz)/2 − dz² is +0.03, with z along the axis of Vzz. These counts move charge from anions to cations, so they compare only between sites with like neighbours, and to about 0.03 electron. A positive imbalance makes Vzz more positive, but uneven p orbitals, which aren't counted, often outweigh it.", "The isomer shift is against a source in Pt, from the density at the nucleus by a straight line that is fitted to the measured shifts of 12 sites. It misses those by nearly a fifth of their range, so the shift isn't given as a value."]}, "run_times": {"this_property": ["r²SCAN+rVV10 single point with electric field gradients (10 atoms, 96 k-points): 21 s on 4 vCPUs (Intel Xeon).", "r²SCAN+rVV10 single point (10 atoms, 96 k-points): 10 s on 16 vCPUs (AMD EPYC).", "Together these used 4.1 vCPU-minutes."]}}